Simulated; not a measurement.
{"formula": "ZnTiO3", "space_group": "R-3", "property": "electric field gradients and quadrupole couplings", "method": {"name": "r²SCAN", "program": "dft", "known_error": "In our tests on 74 crystals, 83 quadrupole couplings of various elements lay typically 10% from the measured ones, and within 25% four times in five, though small ones can be far off."}, "notes": ["The gradients are for atoms at rest. Vzz is the tensor's principal value of largest size. A coupling is the size of eQVzz/h, for the isotope's tabulated quadrupole moment Q (Stone, IAEA, INDC(NDS)-0833, 2021).", "The remaining notes are on the crystal's structure and ground state.", "In a wide-gap oxide of Ti, V, Nb, Ta, Mo or W, the gap in r²SCAN is typically 0 to 15% below the measured edge of absorption, by our tests."], "caution": "Some of these results are doubtful; see the notes after them.", "values": {"sites": {"Zn": {"Vzz_1e21_V_per_m2": 2.11, "asymmetry": 0.0, "Vzz_axis": "along c", "isotope": "67Zn", "quadrupole_coupling_size_MHz": 6.24, "highest_NQR_line_MHz": 1.87}, "Ti": {"Vzz_1e21_V_per_m2": 2.84, "asymmetry": 0.0, "isotope": "49Ti", "quadrupole_coupling_size_MHz": 17.0, "highest_NQR_line_MHz": 3.63}, "O": {"Vzz_1e21_V_per_m2": -2.9, "asymmetry": 0.98, "isotope": "17O", "quadrupole_coupling_size_MHz": 1.8, "highest_NQR_line_MHz": 0.477}}}, "structure": {"cell": {"a": 5.071, "c": 13.872}, "sites": [["Zn", "6c", 0, 0, 0.1393], ["Ti", "6c", 0, 0, 0.3541], ["O", "18f", 0.0164, 0.3702, 0.9209]], "relaxed_in": "r²SCAN", "starting_structure": "a calculated one from the Materials Project"}, "ground_state": {"method": "r²SCAN", "program": "dft", "energy_above_hull_meV_per_atom": 9, "magnetic_order": "none"}, "notes_on_the_results": {"notes": ["Where the asymmetry is near 1, Vzz's sign and axis say little.", "The remaining notes are on the crystal's structure and ground state.", "Only estimates put some other structures of this formula higher, so one may still be lower. They rest partly on a stored DFT result in the DFT code's r²SCAN, and partly on structures that a learned potential relaxed, and DFT didn't."]}, "run_times": {"this_property": ["r²SCAN single point with electric field gradients (10 atoms, 432 k-points): 9 s on 4 vCPUs (AMD EPYC)."]}}